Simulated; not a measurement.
{"series": "Exchange of NMe2 in Si(NMe2)Z3 with HF, in the gas", "what_changes": "the ligand Z, which stays", "about": "These values are gathered from the members' own records, and the series may have further members that aren't given here. A pair of members is compared in the methods that have both. The methods disagree on it if two put it in opposite orders, each by more than any stated margin, and it's otherwise too close to tell if one is within that margin. Signs are counted likewise. A percentage is null where the mean size is within the margin. Agreement between methods doesn't show that they're right.", "quantities": [{"quantity": "the reaction's enthalpy at 298 K, in kJ/mol", "methods_and_checks": ["Single points, in Gaussian bases, on PBE0-D3(BJ) structures, with shared vibrational and spin–orbit terms. CCSD(T) is in a triple-zeta basis, with MP2's correction to quadruple zeta. A member may never have been made. The check that follows covers only the members that are marked as within it. On 30 measured exchange enthalpies (nearly all the mean, per ligand, of replacing all of a centre's halides, methyls or hydrides with HF or water), ωB97M-V is off by a mean of 5 kJ/mol (11%), and passes the marks that were set beforehand."], "members": [{"member": "SiH3(NMe2) (Z = H)", "ωB97M-V": -76.4, "PBE0-D3(BJ)": -70.4, "r²SCAN-D4": -79.3, "ωB97M(2)": -75.9, "CCSD(T)": -76.6}, {"member": "SiMe3(NMe2) (Z = Me)", "ωB97M-V": -95.1, "PBE0-D3(BJ)": -90.4, "r²SCAN-D4": -100.6, "ωB97M(2)": -94.0, "CCSD(T)": -92.5}, {"member": "Si(NMe2)4 (Z = NMe2, dimethylamido)", "ωB97M-V": -90.3, "PBE0-D3(BJ)": -86.7, "r²SCAN-D4": -97.4, "ωB97M(2)": -89.6, "CCSD(T)": -89.3}], "agreement": {"margin": 4.0, "all methods": {"on_each_member's_sign": {"agree": 3, "disagree": 0}, "on_each_pair's_order": {"agree": 2, "disagree": 0, "too_close_to_tell": 1}}, "PBE0-D3(BJ) against ωB97M-V": {"on_each_member's_sign": {"agree": 3, "disagree": 0}, "on_each_pair's_order": {"agree": 2, "disagree": 0, "too_close_to_tell": 1}, "mean_difference": 4.77, "mean_absolute_difference_as_percent_of_the_mean_size": 5.5, "mean_absolute_difference_in_changes_between_members_as_percent_of_their_mean_size": 12.8}, "r²SCAN-D4 against ωB97M-V": {"on_each_member's_sign": {"agree": 3, "disagree": 0}, "on_each_pair's_order": {"agree": 2, "disagree": 0, "too_close_to_tell": 1}, "mean_difference": -5.17, "mean_absolute_difference_as_percent_of_the_mean_size": 5.9, "mean_absolute_difference_in_changes_between_members_as_percent_of_their_mean_size": 22.5}, "ωB97M(2) against ωB97M-V": {"on_each_member's_sign": {"agree": 3, "disagree": 0}, "on_each_pair's_order": {"agree": 3, "disagree": 0}, "mean_difference": 0.767, "mean_absolute_difference_as_percent_of_the_mean_size": 0.9, "mean_absolute_difference_in_changes_between_members_as_percent_of_their_mean_size": 3.2}, "CCSD(T) against ωB97M-V": {"on_each_member's_sign": {"agree": 3, "disagree": 0}, "on_each_pair's_order": {"agree": 2, "disagree": 0, "too_close_to_tell": 1}, "mean_difference": 1.13, "mean_absolute_difference_as_percent_of_the_mean_size": 1.5, "mean_absolute_difference_in_changes_between_members_as_percent_of_their_mean_size": 15.0}}}, {"quantity": "the saddle point's enthalpy over the separate reactants at 298 K, in kJ/mol", "methods_and_checks": ["Single points, in Gaussian bases, on PBE0-D3(BJ) structures, with shared vibrational and spin–orbit terms. CCSD(T) is in a triple-zeta basis, with MP2's correction to quadruple zeta. A member may never have been made. The check that follows covers only the members that are marked as within it. A check on 9 measured activation energies (of β-hydride elimination from alkyls of B, Al and Ga, and of the decay of SiH4, Si2H6 and GeH4) missed its marks, as only 5 gave a saddle in PBE0. With ωB97M-V added for such saddles, 9 of the same cases give one, and ωB97M-V is off by a mean of 10 kJ/mol (6.3%), and most on Si2H6, whose saddle lies under its products. Its changes between like molecules are 83% off, and too few are clear for a verdict. Any complex of the two reactants isn't calculated here. Where a Lewis acid meets a base such as NH3 or H2O, the barrier from their complex can be higher by 100 kJ/mol or more."], "members": [{"member": "SiH3(NMe2) (Z = H)", "ωB97M-V": 2.8, "PBE0-D3(BJ)": 0.0, "r²SCAN-D4": -7.4, "ωB97M(2)": 4.9, "CCSD(T)": 10.5}, {"member": "SiMe3(NMe2) (Z = Me)", "ωB97M-V": 8.5, "PBE0-D3(BJ)": 10.0, "r²SCAN-D4": 1.9, "ωB97M(2)": 11.2, "CCSD(T)": 17.1}, {"member": "Si(NMe2)4 (Z = NMe2, dimethylamido)", "ωB97M-V": 29.3, "PBE0-D3(BJ)": 33.3, "r²SCAN-D4": 22.3, "ωB97M(2)": 30.5, "CCSD(T)": 35.8}], "agreement": {"margin": 4.0, "all methods": {"on_each_member's_sign": {"agree": 1, "disagree": 1, "too_close_to_tell": 1}, "on_each_pair's_order": {"agree": 3, "disagree": 0}}, "PBE0-D3(BJ) against ωB97M-V": {"on_each_member's_sign": {"agree": 2, "disagree": 0, "too_close_to_tell": 1}, "on_each_pair's_order": {"agree": 3, "disagree": 0}, "mean_difference": 0.9, "mean_absolute_difference_as_percent_of_the_mean_size": 20.4, "mean_absolute_difference_in_changes_between_members_as_percent_of_their_mean_size": 25.7}, "r²SCAN-D4 against ωB97M-V": {"on_each_member's_sign": {"agree": 1, "disagree": 0, "too_close_to_tell": 2}, "on_each_pair's_order": {"agree": 3, "disagree": 0}, "mean_difference": -7.93, "mean_absolute_difference_as_percent_of_the_mean_size": 58.6, "mean_absolute_difference_in_changes_between_members_as_percent_of_their_mean_size": 13.6}, "ωB97M(2) against ωB97M-V": {"on_each_member's_sign": {"agree": 2, "disagree": 0, "too_close_to_tell": 1}, "on_each_pair's_order": {"agree": 3, "disagree": 0}, "mean_difference": 2.0, "mean_absolute_difference_as_percent_of_the_mean_size": 14.8, "mean_absolute_difference_in_changes_between_members_as_percent_of_their_mean_size": 5.7}, "CCSD(T) against ωB97M-V": {"on_each_member's_sign": {"agree": 2, "disagree": 0, "too_close_to_tell": 1}, "on_each_pair's_order": {"agree": 3, "disagree": 0}, "mean_difference": 7.6, "mean_absolute_difference_as_percent_of_the_mean_size": 56.2, "mean_absolute_difference_in_changes_between_members_as_percent_of_their_mean_size": 7.9}}}]}